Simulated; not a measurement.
{"formula": "LiYNi2Ge2", "space_group": "P-3m1", "property": "band gap", "method": {"name": "HSE06, without phonons or spin–orbit coupling", "program": "dft", "known_error": "In our tests HSE06 closed several narrow gaps, of up to 0.3 eV, and an optical one of 0.75 eV. A zero can also be false where the real crystal has a lower symmetry."}, "structure": {"cell": {"a": 4.041, "c": 6.558}, "sites": [["Li", "1a", 0, 0, 0], ["Y", "1b", 0, 0, 0.5], ["Ni", "2d", "1/3", "2/3", 0.1491], ["Ge", "2d", "1/3", "2/3", 0.7863]], "relaxed_in": "r²SCAN", "starting_structure": "a calculated one from the Alexandria database"}, "values": {"band_gap_eV": 0.0}, "ground_state": {"method": "r²SCAN", "program": "dft", "energy_above_hull_meV_per_atom": 0, "band_gap_eV": 0.0, "magnetic_order": "none"}, "run_times": {"this_property": ["HSE06 single point with band energies (6 atoms, 196 k-points, bands at 7 k-points): 18 s on 16 vCPUs (Intel Xeon)."]}}